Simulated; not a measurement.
{"formula": "LiErO2", "space_group": "P2_1/c", "property": "vacancy", "of": {"defect": "Li vacancy", "charge": 0}, "method": {"name": "r²SCAN supercell, relaxed in a fixed cell", "program": "our DFT code", "known_error": "In 25 pure metals the vacancy's energy was 0.3 eV from the measured one on average and up to 1.1 eV off, and five vacancies other than O's in compounds with a gap were 0.2 to 1.1 eV too low; no alloy or metallic compound was checked, and of magnetic compounds only two oxides, whose O vacancies were 0.3 and 0.9 eV too high."}, "notes": ["It is in a supercell of 96 atoms that repeats every 10.8 Å.", "The 4f electrons of Er are held in the core, so a vacancy's electrons or holes can't change their number here. If they do in the real crystal, the vacancy takes less energy.", "In the compound the chemical potential of Li is at most its element's, and wherever it is lower, the vacancy costs less by as much.", "Only the neutral defect was calculated, though in a crystal with a gap a charged one may cost less.", "The remaining notes are on the crystal's structure and ground state.", "A real form can lie above another if it is made at high pressure or temperature. DFT can also misrank two forms, as r²SCAN puts rutile above anatase, and hcp Co above bcc.", "Er is calculated as trivalent, with its 4f electrons held in the core, so their moment and levels are left out. Its PAW file is pslibrary's, regenerated with an added f projector that was set by agreement with VASP.", "The gap in r²SCAN is usually too narrow, but the 4f levels that are left out, above all Pr's and Tb's, can really lie inside a wide gap, and make the real one narrower still."], "caution": "Some of these results are doubtful; see the notes after them.", "values": {"formation_energy_with_its_atom_put_in_its_element_eV": 4.33, "the_same_with_no_atom_moved_eV": 5.02, "element_as": "bcc Li (space group Im-3m)", "change_of_net_moment_without_4f_moments_muB": null}, "structure": {"cell": {"a": 6.078, "b": 6.09, "c": 6.158, "beta": 119.01}, "sites": [["Li", "4e", 0.2115, 0.1543, 0.4395], ["Er", "4e", 0.2653, 0.6302, 0.5198], ["O", "4e", 0.0453, 0.6091, 0.7361], ["O", "4e", 0.4906, 0.1692, 0.1596]], "relaxed_in": "r²SCAN", "starting_structure": "a measured one from the Crystallography Open Database"}, "ground_state": {"method": "r²SCAN", "program": "our DFT code", "energy_above_hull_meV_per_atom": 13, "magnetic_order_without_4f_moments": "none"}, "notes_on_the_results": {"notes": ["Relaxing moves the nearest atoms: 3 O by 0.15 to 0.54 Å outwards. The distances that shorten by 0.4 Å or more, to under 3.6 Å, are 1 Li–O from 2.99 to 2.04 Å and 1 Er–Li from 3.84 to 3.44 Å.", "It has a moment of 0.68 μB. This cell's electrons don't divide between the spins in whole numbers, as a lone defect's would, so its moment is unsure. The crystal's gap in r²SCAN is 4.85 eV, and the vacancy leaves 1.0 holes in the valence band or near it.", "Many real oxides, nitrides and halides trap a hole on one or two anions beside a cation's vacancy, and a functional without exact exchange tends to spread it. So such a vacancy's empty levels may lie much deeper in the gap, and nothing here shows that it is a shallow acceptor.", "A learned potential (PET-OMat) gave DFT its first guess, and found no other low minimum by pushing the atoms around this vacancy. From the undistorted crystal, DFT reached the same energy.", "The remaining notes are on the crystal's structure and ground state.", "The crystal lies 13 meV per atom above another structure of this formula, one built by analogy with a form of LiDyO₂, in space group Pnma."]}, "run_times": {"this_property": ["The learned potential PET-OMat, relaxations of a supercell with a vacancy (95 atoms, 1 defect position): 42 s on 16 vCPUs (Intel Xeon).", "Our DFT code, r²SCAN relaxation in a fixed cell, 5 runs (6 k-points): from 24 s (96 atoms, 5 steps) to 49 s (95 atoms, spin-polarised, 2 steps) on 16 vCPUs, summing to 3.0 min.", "Our DFT code, r²SCAN single point, 6 runs (95 atoms, spin-polarised): from 34 s (6 k-points) to 89 s (16 k-points) on 16 vCPUs (AMD EPYC), summing to 5.2 min.", "Our DFT code, r²SCAN single point, 2 runs (16 atoms): 8 s (36 k-points) and 12 s (96 k-points) on 4 vCPUs (AMD EPYC).", "Together these used 2.4 vCPU-hours.", "Its runs, timed or not, include those on the perfect crystal, but not any shared ones behind its element's energy."]}}